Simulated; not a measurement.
{"material": "amorphous SiO₂/largely crystalline HfO₂ with an oxide layer of 50% Gd and 50% Yb", "family": "dipole layers between amorphous silica and largely crystalline hafnia", "design": {"dopant": "Gd", "codopant": "Yb", "share": 50}, "added_cations_1e14_per_cm2": {"Gd": 3.63, "Yb": 3.63}, "method": "Learned potentials made this structure. NEP89 quenched the two films, and PET-MAD relaxed them, and then, with every mass set to 25 u, melted the middle of the stack at 5000 K, held it at 3200 K for 4.5 ps, cooled it to 1400 K in 9 ps and then to 100 K, and relaxed it. r²SCAN in VASP at 420 eV (PAW, Γ point, dipole correction) then relaxed it for up to 12 steps, towards 0.12 eV/Å. Atoms tagged 0 stayed where the potentials put them, and those tagged 2 moved as one body. A threshold shift is the vacuum step of a blank, which is the same stack with a layer of HfO₂, less this stack's. The learned potential is poor for open 4f shells, so it melted Y in place of Gd, and only the DFT relaxation tells the two apart. There Gd is trivalent, with its 4f electrons held in the core, so their levels are left out of the gap. The learned potential is poor for open 4f shells, so it melted Lu in place of Yb, and only the DFT relaxation tells the two apart. There Yb is trivalent, with its 4f electrons held in the core, so their levels are left out of the gap. Our DFT code has no PAW file of Eu, Gd or Yb with 4f in the core, so VASP calculated these cells. The undoped ones are our DFT code's.", "check_against_measurements": "This method missed its check: for six elements, differences between mean shifts were 0.32 V off, where 0.25 was allowed and predicting no change gives 0.44. That supports a large change's direction, and not its size. The other quantities are unchecked. Measured with Gd alone, in other stacks: about −0.35 V from a cap of unknown dose, though +0.11 V without the gate's silicon overlayer (Caraveo-Frescas et al., Applied Physics Letters, 2012). No measured shift was compared for Yb.", "limits": "There is no silicon channel, gate metal or fixed charge, and the layer was put at the interface by hand. The potentials have no explicit long-range electrostatics. PET-MAD's energies favour large dipoles more than r²SCAN's do, so it probably exaggerates differences between layers. The slab's free faces can set its gap. The melt's height is fixed by an assumed volume for each oxide, which the added thickness mostly repeats.", "note": "This is one small glass. Its step scatters from glass to glass by 0.6 to 1.2 V, depending on the layer, so only the mean of many is a prediction. A state's shares are of its weight inside VASP's PAW spheres, and another division would give other shares.", "zero_of_the_shifts": "The blank only adds HfO₂ to HfO₂, which should shift nothing, yet its vacuum step lies 0.26 ± 0.05 V from that of the stack with no layer, for an unknown cause. So the zero of these shifts is unsure by about that much, and those from the blank were mostly more negative than the measured ones.", "threshold_shift_of_all_cells_V": {"mean": -0.424, "standard_error": 0.083, "cells": 128, "mean_from_the_stack_with_no_layer": -0.159}, "r2SCAN": {"vacuum_step_hafnia_less_silica_eV": -0.121, "slab_gap_eV": 4.25, "highest_filled_state_shares": {"Si": 0.01, "O": 0.99, "Hf": 0.0, "Gd": 0.0, "Yb": 0.0}, "lowest_empty_state_shares": {"Si": 0.0, "O": 0.14, "Hf": 0.78, "Gd": 0.05, "Yb": 0.04}, "threshold_shift_V": -0.275, "largest_force_left_eV_per_angstrom": 0.079, "dopants": {"Gd": {"effective_coordination_number": 5.92, "oxygen_bond_angstrom": 2.31, "share_of_its_oxygens_on_Si": 0.4, "share_of_its_oxygens_on_Hf": 0.6}, "Yb": {"effective_coordination_number": 5.47, "oxygen_bond_angstrom": 2.217, "share_of_its_oxygens_on_Si": 0.26, "share_of_its_oxygens_on_Hf": 0.74}}, "Si_O_Si_bridges": 43, "oxygens_on_one_Si": 11, "O_O_bonds": 0}, "structure_from_the_learned_potentials": {"cell_angstrom": [10.5, 10.5, 30.0], "elements": "Si O O Si Si Si Si O O Si Si O Si O O O O O O Si O O Si O O O O Si O Si O Si O O O O O O Si O O O Si O Si O Si Si O Si O Si Si O O Si O O O O O O O Si O Si O O O O O O O O O O Hf O O O O O O Hf Hf O Hf Hf Hf Hf O Hf O O Hf Hf Hf O O O O O O Hf Hf O O O O O O O Hf O O Hf O O O O O Hf O Hf O O O O O O O Hf O Hf O Hf Hf O O O Hf O Hf Hf Gd Yb O Yb O O O Yb O O O O Yb Gd O O Gd Gd O O", "tags": "11100111110010101000110110011010100010101011100001110010100110110111010111121121121111111211121121112122112111212211122121112212122112112111221111111111111111111111", "positions_angstrom": [[8.134, 2.462, 16.028], [3.682, 4.332, 10.482], [1.85, 6.264, 9.936], [3.596, 3.694, 6.555], [5.059, 10.08, 8.375], [7.999, 5.039, 11.868], [2.306, 7.621, 12.67], [7.328, 3.89, 15.887], [1.086, 4.593, 11.43], [1.128, 10.487, 13.078], [6.963, 6.134, 8.142], [6.933, 4.547, 8.433], [9.184, 10.129, 11.046], [4.485, 0.013, 5.165], [3.981, 9.642, 16.197], [4.47, 0.942, 7.679], [0.949, 0.465, 14.606], [0.477, 1.61, 7.822], [4.698, 9.013, 7.227], [1.615, 8.083, 7.014], [5.376, 5.415, 16.714], [9.986, 5.952, 9.37], [4.222, 6.594, 6.508], [8.022, 3.906, 10.695], [2.74, 3.052, 14.9], [10.227, 4.294, 7.164], [6.672, 10.283, 8.542], [4.544, 9.167, 11.221], [4.39, 0.056, 12.073], [5.058, 1.201, 6.162], [7.391, 4.498, 13.234], [3.952, 9.093, 5.763], [9.938, 10.457, 9.653], [4.401, 7.62, 5.227], [2.312, 8.982, 5.805], [0.42, 6.954, 6.942], [2.584, 6.704, 13.945], [8.428, 6.353, 7.44], [4.291, 3.126, 9.573], [5.656, 6.439, 7.25], [10.344, 9.965, 12.242], [4.059, 3.789, 8.103], [3.463, 1.381, 11.729], [3.492, 1.808, 10.167], [7.273, 3.297, 9.388], [4.502, 2.638, 5.711], [7.608, 0.792, 7.643], [0.862, 3.185, 7.639], [8.03, 2.126, 8.514], [7.191, 7.75, 10.795], [8.478, 1.794, 14.642], [0.356, 6.0, 10.834], [9.959, 5.845, 7.68], [2.048, 3.235, 6.539], [8.632, 8.518, 11.014], [10.395, 0.1, 8.076], [6.868, 7.27, 9.306], [1.39, 3.783, 9.066], [3.802, 5.15, 5.907], [4.299, 9.581, 9.69], [1.945, 1.024, 12.159], [8.996, 0.065, 7.214], [3.552, 7.986, 11.692], [2.139, 4.698, 10.179], [0.916, 9.347, 7.815], [4.223, 2.944, 14.203], [5.826, 2.73, 9.854], [9.463, 5.803, 11.894], [6.688, 1.162, 6.326], [0.87, 7.291, 11.932], [2.917, 7.122, 7.423], [8.045, 0.596, 11.549], [1.346, 9.47, 17.781], [3.956, 10.255, 20.959], [9.627, 2.355, 19.735], [6.754, 0.296, 24.835], [6.566, 5.505, 14.852], [5.166, 1.815, 14.87], [8.684, 6.072, 23.195], [6.3, 7.061, 18.78], [3.037, 7.038, 16.703], [9.948, 4.032, 22.454], [0.597, 4.66, 15.882], [8.48, 1.064, 18.759], [9.889, 6.207, 16.32], [1.986, 9.106, 13.367], [2.509, 9.801, 19.457], [5.144, 6.777, 20.408], [0.242, 2.375, 21.439], [5.282, 5.872, 23.705], [6.772, 4.616, 19.449], [5.607, 2.306, 21.89], [9.006, 7.485, 20.895], [3.595, 9.463, 23.663], [5.763, 10.12, 20.057], [10.301, 5.944, 21.885], [7.621, 7.65, 22.489], [4.137, 2.647, 20.552], [2.536, 4.572, 17.77], [9.261, 10.052, 19.988], [6.667, 4.873, 24.679], [1.582, 3.503, 20.124], [0.387, 7.573, 22.959], [5.514, 9.914, 23.645], [10.119, 8.779, 18.586], [6.393, 8.485, 20.979], [7.428, 2.738, 22.746], [6.304, 6.066, 21.911], [4.656, 2.751, 17.508], [3.827, 7.568, 21.622], [2.006, 2.535, 22.58], [3.718, 0.641, 18.489], [2.759, 0.607, 22.408], [6.08, 7.942, 23.815], [8.734, 7.559, 17.699], [8.143, 6.118, 19.187], [3.679, 5.404, 19.991], [6.4, 0.328, 22.028], [4.64, 4.159, 22.682], [0.984, 8.545, 20.221], [3.528, 6.603, 24.207], [2.946, 4.16, 21.588], [0.583, 6.679, 18.105], [5.169, 0.661, 16.711], [8.563, 9.329, 23.106], [9.907, 0.864, 22.55], [8.753, 5.031, 17.638], [8.919, 2.459, 24.784], [8.531, 6.337, 14.858], [1.855, 5.698, 22.173], [4.475, 1.349, 23.232], [6.219, 3.942, 17.683], [4.08, 2.553, 12.631], [8.197, 0.988, 23.666], [1.473, 2.148, 17.605], [10.224, 9.332, 21.824], [8.321, 4.115, 23.88], [9.791, 5.236, 20.058], [1.567, 0.779, 20.599], [6.755, 1.374, 19.849], [2.478, 7.731, 22.963], [1.473, 9.662, 22.711], [3.048, 2.609, 18.705], [2.494, 6.41, 18.535], [2.009, 8.905, 15.717], [2.897, 5.196, 15.504], [7.082, 6.412, 11.687], [5.099, 7.861, 17.112], [6.081, 8.752, 11.418], [3.74, 8.075, 19.05], [0.029, 7.896, 15.37], [0.824, 2.346, 15.65], [6.075, 9.782, 18.089], [4.743, 4.497, 14.34], [6.282, 7.44, 15.408], [6.552, 10.323, 15.566], [7.946, 8.863, 15.932], [7.065, 0.542, 13.533], [9.478, 2.488, 16.953], [9.114, 10.16, 17.418], [9.519, 7.691, 13.29], [0.104, 3.914, 18.406], [7.116, 1.886, 17.233], [8.241, 9.237, 13.894]]}, "structure_after_r2SCAN": {"cell_angstrom": [10.5, 10.5, 30.0], "elements": "Si O O Si Si Si Si O O Si Si O Si O O O O O O Si O O Si O O O O Si O Si O Si O O O O O O Si O O O Si O Si O Si Si O Si O Si Si O O Si O O O O O O O Si O Si O O O O O O O O O O Hf O O O O O O Hf Hf O Hf Hf Hf Hf O Hf O O Hf Hf Hf O O O O O O Hf Hf O O O O O O O Hf O O Hf O O O O O Hf O Hf O O O O O O O Hf O Hf O Hf Hf O O O Hf O Hf Hf Gd Yb O Yb O O O Yb O O O O Yb Gd O O Gd Gd O O", "tags": "11100111110010101000110110011010100010101011100001110010100110110111010111121121121111111211121121112122112111212211122121112212122112112111221111111111111111111111", "positions_angstrom": [[8.026, 2.47, 15.909], [3.692, 4.325, 10.48], [1.852, 6.248, 9.909], [3.596, 3.694, 6.555], [5.059, 10.08, 8.375], [7.99, 5.024, 11.868], [2.231, 7.64, 12.608], [7.202, 3.886, 15.765], [1.102, 4.587, 11.432], [1.056, 10.514, 12.999], [6.963, 6.134, 8.142], [6.933, 4.547, 8.433], [9.121, 10.166, 10.998], [4.485, 0.013, 5.165], [3.903, 9.659, 16.113], [4.47, 0.942, 7.679], [0.89, 0.511, 14.515], [0.477, 1.61, 7.822], [4.698, 9.013, 7.227], [1.615, 8.083, 7.014], [5.291, 5.413, 16.622], [9.978, 5.952, 9.364], [4.222, 6.594, 6.508], [8.022, 3.915, 10.674], [2.628, 3.089, 14.8], [10.227, 4.294, 7.164], [6.672, 10.283, 8.542], [4.503, 9.152, 11.201], [4.344, 0.051, 12.04], [5.058, 1.201, 6.162], [7.291, 4.472, 13.18], [3.952, 9.093, 5.763], [9.939, 10.477, 9.641], [4.401, 7.62, 5.227], [2.312, 8.982, 5.805], [0.42, 6.954, 6.942], [2.473, 6.744, 13.905], [8.428, 6.353, 7.44], [4.293, 3.121, 9.564], [5.656, 6.439, 7.25], [10.25, 10.005, 12.207], [4.059, 3.789, 8.103], [3.415, 1.372, 11.672], [3.484, 1.796, 10.112], [7.273, 3.293, 9.383], [4.502, 2.638, 5.711], [7.608, 0.792, 7.643], [0.862, 3.185, 7.639], [8.03, 2.126, 8.514], [7.171, 7.766, 10.788], [8.357, 1.795, 14.52], [0.346, 5.982, 10.818], [9.959, 5.845, 7.68], [2.048, 3.235, 6.539], [8.594, 8.558, 10.938], [10.395, 0.1, 8.076], [6.839, 7.24, 9.321], [1.39, 3.783, 9.066], [3.802, 5.15, 5.907], [4.28, 9.569, 9.67], [1.888, 1.009, 12.045], [8.996, 0.065, 7.214], [3.507, 7.98, 11.662], [2.149, 4.692, 10.178], [0.916, 9.347, 7.815], [4.122, 2.972, 14.14], [5.825, 2.723, 9.845], [9.472, 5.741, 11.882], [6.688, 1.162, 6.326], [0.811, 7.31, 11.845], [2.917, 7.122, 7.423], [7.96, 0.631, 11.438], [1.212, 9.478, 17.707], [3.794, 10.247, 20.858], [9.501, 2.362, 19.622], [6.597, 0.318, 24.711], [6.456, 5.517, 14.779], [5.036, 1.843, 14.839], [8.527, 6.095, 23.07], [6.166, 7.07, 18.69], [2.942, 7.046, 16.637], [9.791, 4.054, 22.329], [0.505, 4.717, 15.801], [8.353, 1.065, 18.683], [9.751, 6.222, 16.245], [1.898, 9.127, 13.274], [2.363, 9.806, 19.369], [4.997, 6.806, 20.306], [0.095, 2.399, 21.335], [5.125, 5.895, 23.58], [6.636, 4.627, 19.349], [5.44, 2.353, 21.8], [8.84, 7.505, 20.785], [3.437, 9.486, 23.538], [5.608, 10.156, 19.971], [10.14, 5.967, 21.781], [7.464, 7.673, 22.364], [3.98, 2.64, 20.464], [2.453, 4.594, 17.682], [9.133, 10.066, 19.893], [6.509, 4.896, 24.554], [1.461, 3.505, 20.013], [0.229, 7.596, 22.834], [5.357, 9.937, 23.52], [9.979, 8.796, 18.5], [6.22, 8.51, 20.871], [7.271, 2.761, 22.621], [6.15, 6.094, 21.794], [4.574, 2.75, 17.46], [3.671, 7.577, 21.515], [1.849, 2.558, 22.455], [3.585, 0.642, 18.403], [2.601, 0.63, 22.283], [5.923, 7.965, 23.69], [8.612, 7.57, 17.618], [7.996, 6.131, 19.09], [3.537, 5.425, 19.916], [6.242, 0.35, 21.903], [4.483, 4.182, 22.557], [0.836, 8.562, 20.12], [3.37, 6.626, 24.082], [2.785, 4.182, 21.477], [0.473, 6.664, 17.995], [5.072, 0.671, 16.654], [8.406, 9.352, 22.982], [9.75, 0.886, 22.426], [8.583, 5.052, 17.529], [8.762, 2.482, 24.66], [8.416, 6.317, 14.778], [1.698, 5.721, 22.048], [4.317, 1.372, 23.107], [6.138, 3.938, 17.583], [4.021, 2.543, 12.572], [8.039, 1.011, 23.541], [1.397, 2.172, 17.454], [10.069, 9.357, 21.731], [8.163, 4.138, 23.755], [9.646, 5.268, 19.949], [1.429, 0.798, 20.481], [6.634, 1.379, 19.727], [2.32, 7.754, 22.838], [1.316, 9.685, 22.586], [2.933, 2.608, 18.602], [2.374, 6.421, 18.454], [1.916, 8.916, 15.647], [2.786, 5.212, 15.453], [7.148, 6.462, 11.732], [4.99, 7.874, 17.038], [6.038, 8.74, 11.406], [3.603, 8.081, 18.96], [-0.146, 7.94, 15.328], [0.7, 2.406, 15.518], [5.944, 9.785, 18.014], [4.632, 4.526, 14.251], [6.184, 7.451, 15.334], [6.454, 10.353, 15.503], [7.846, 8.893, 15.833], [6.891, 0.565, 13.422], [9.387, 2.523, 16.801], [8.987, 10.172, 17.343], [9.417, 7.701, 13.228], [-0.003, 3.943, 18.286], [7.031, 1.899, 17.137], [8.081, 9.242, 13.781]]}, "run_times": ["melt and quench of 2 cells with the learned potential PET-MAD, 64 runs (164 atoms): 2,868 to 4,470 s each on 4 vCPUs (AMD EPYC, Intel Xeon).", "r²SCAN relaxation in VASP, 128 runs (164 atoms): 917 to 5,126 s each on 16 vCPUs (AMD EPYC, Intel Xeon).", "HSE06 single point in VASP, 4 runs (164 atoms): 1,371 to 2,022 s each on 16 vCPUs (AMD EPYC, Intel Xeon)."]}